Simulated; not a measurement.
{"formula": "RuTeSe", "space_group": "P2_1/c", "property": "Mössbauer parameters", "of": {"nucleus": "99Ru"}, "method": {"name": "r²SCAN", "program": "dft", "known_error": "In our tests its isomer shifts missed 11 measured ones by 0.06 mm/s on average, of a range of 1.9."}, "notes": ["The parameters are for atoms at rest. Velocities are for the γ ray of 89.4 keV. The coupling is eQVzz, for the excited level's tabulated quadrupole moment Q of +231 mb (Stone, IAEA, INDC(NDS)-0833, 2021).", "The isomer shift is against Ru metal, from the density at the nucleus by a straight line that is fitted to the measured shifts of 11 sites. Four of those are complex ions, which we calculated in salts of our own choice. We haven't compared this nucleus's calculated couplings with measured ones.", "Spin–orbit coupling is left out, which can move the gradients at and beside Te. In our tests it moved some heavy elements' by next to nothing, and Bi's in Bi₂Se₃ by over half.", "Where the asymmetry is near 1, the signs and Vzz's axis say little."], "caution": "The crystal's structure or ground state is in some doubt; see the notes after the results.", "values": {"sites": {"Ru": {"isomer_shift_mm_per_s": -0.55, "quadrupole_coupling_mm_per_s": -0.32, "Vzz_1e21_V_per_m2": -4.09, "asymmetry": 0.85, "Vzz_axis": "at 37° to its shortest bond (to Se)"}}}, "structure": {"cell": {"a": 6.434, "b": 6.222, "c": 6.444, "beta": 105.36}, "sites": [["Ru", "4e", 0.2413, 0.0063, 0.2459], ["Te", "4e", 0.3533, 0.6285, 0.1435], ["Se", "4e", 0.14, 0.1292, 0.8572]], "relaxed_in": "r²SCAN", "starting_structure": "a calculated one from the Alexandria database"}, "ground_state": {"method": "r²SCAN", "program": "dft", "energy_above_hull_meV_per_atom": 22, "magnetic_order": "none"}, "notes_on_the_results": {"notes": ["By Löwdin's projections, Ru's d orbitals hold 7.49 electrons, and dxy + dx²−y² − (dxz + dyz)/2 − dz² is −0.05, with z along the axis of Vzz. These counts move charge from anions to cations, so they compare only between sites with like neighbours, and to about 0.03 electron. A positive imbalance makes Vzz more positive, but uneven p orbitals, which aren't counted, often outweigh it.", "The remaining notes are on the crystal's structure and ground state.", "Another structure of this formula, one from the Materials Project in space group P2_13, lies 6 meV per atom below the crystal.", "Without spin–orbit coupling, a narrow gap in r²SCAN of a compound of Sb, Te, Hg or Tl can be too wide as well as too narrow."]}, "run_times": {"this_property": ["r²SCAN single point with electric field gradients (12 atoms, 150 k-points): 22 s on 4 vCPUs (AMD EPYC).", "r²SCAN single point (12 atoms, 150 k-points): 34 s on 4 vCPUs (AMD EPYC).", "Together these used 3.7 vCPU-minutes."]}}